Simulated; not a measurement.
{"material": "amorphous Hf₀.₈Mg₀.₂O₁.₈ on monolayer MoS₂", "family": "amorphous insulators on monolayer channels", "design": {"channel": "MoS2", "host": "Hf", "guest": "Mg", "share": 0.2, "nitrogen": 0}, "what": "one cell of amorphous Hf₀.₈Mg₀.₂O₁.₈", "formula": "Hf28Mg7O63", "method": "Quenched from the melt with the learned potential PET-MAD, which also gave the vibrations, and relaxed with its cell in r²SCAN (our DFT code). The gap with vibrations is from one snapshot, so its difference from the gap at rest is noisy. A gap is at Γ. It passes over one filled level for every 20 anions, and up to as many empty ones that are spread over fewer than ten atoms. The optical permittivity is from r²SCAN in VASP.", "check_against_measurements": {"summary": "This method failed its check, against 20 barriers for holes by photoemission on MoS₂ and WS₂ of one or more layers. A change of insulator was 1.31 eV off (root mean square), where 0.5 was allowed and predicting no change gives 1.28. The values were 1.0 eV off, and the worst, one each of TiO₂ and ZnO, 2.5 eV. Three changes of channel on silica were 0.95 eV off, against 0.57. Six conduction edges by internal photoemission were from 0.4 eV too low to 1.4 eV too high. These figures are from before hydrogen was tethered to the anions in the melt. The channel's gap, which the barrier for electrons subtracts, is unchecked, as are the density, the permittivity and the bonds.", "properties": {}}, "caveats": ["By our own rule, a cell is partly crystallised if its cations' strongest Bragg peak is over half a perfect crystal's. Glassy ones have 0.15 to 0.4 of it, and some lie between.", "The hybrid's gaps of these glasses can miss those of real films by about 2 eV either way. Silica's is 9.9 eV against a measured 8.9 (Afanas'ev and Stesmans, 2000)."], "quench_ps": 14.1, "partly_crystallised": false, "density_g_cm3": 8.581, "optical_permittivity_zz": 4.121, "gap_ev": {"r2scan": 4.622, "hse06": 5.659, "dielectric_dependent_pbe0": 6.338, "dielectric_dependent_pbe0_with_vibrations": 6.171}, "cations": {"Hf": {"anions_around": 6.607, "median_bond_angstrom": 2.103}, "Mg": {"anions_around": 5.0, "median_bond_angstrom": 2.071}}, "largest_force_left_ev_angstrom": 0.032, "structure_from_learned_potential": {"lattice_angstrom": [[10.679, 0.0, 0.0], [0.0, 10.679, 0.0], [0.0, 0.0, 10.679]], "sites_fractional": [["O", 0.5306, 0.3871, 0.7808], ["O", 0.9316, 0.5655, 0.662], ["O", 0.1151, 0.0603, 0.3288], ["O", 0.3532, 0.969, 0.0303], ["Hf", 0.9044, 0.4272, 0.0012], ["Mg", 0.176, 0.8836, 0.0797], ["O", 0.8839, 0.3564, 0.3711], ["Hf", 0.0608, 0.1525, 0.1766], ["Hf", 0.0335, 0.4125, 0.6895], ["O", 0.4381, 0.8853, 0.7497], ["O", 0.5442, 0.836, 0.9592], ["Hf", 0.8819, 0.914, 0.0262], ["O", 0.3147, 0.2104, 0.6018], ["O", 0.9862, 0.3186, 0.8485], ["O", 0.785, 0.6769, 0.2226], ["Hf", 0.3524, 0.3364, 0.7299], ["O", 0.0391, 0.8081, 0.3901], ["O", 0.4197, 0.1228, 0.8036], ["Hf", 0.4895, 0.4223, 0.4215], ["Mg", 0.1998, 0.1876, 0.4507], ["O", 0.2445, 0.2798, 0.8663], ["O", 0.4308, 0.2642, 0.3351], ["Hf", 0.589, 0.4194, 0.9582], ["O", 0.2602, 0.8311, 0.2306], ["Hf", 0.0605, 0.9224, 0.712], ["Hf", 0.7745, 0.4835, 0.2743], ["Mg", 0.2058, 0.5735, 0.9067], ["O", 0.5138, 0.6723, 0.592], ["Hf", 0.744, 0.1769, 0.1049], ["O", 0.9318, 0.2681, 0.0996], ["O", 0.6964, 0.3327, 0.1991], ["O", 0.2077, 0.4782, 0.7401], ["O", 0.2411, 0.7266, 0.0086], ["Hf", 0.5282, 0.104, 0.4038], ["Hf", 0.5219, 0.949, 0.1294], ["Hf", 0.5426, 0.7478, 0.411], ["Mg", 0.7528, 0.9617, 0.3056], ["O", 0.14, 0.5557, 0.5131], ["Hf", 0.353, 0.0248, 0.6397], ["O", 0.0089, 0.8245, 0.1269], ["O", 0.7491, 0.3085, 0.9331], ["Mg", 0.3395, 0.8265, 0.8926], ["Hf", 0.3021, 0.6347, 0.6082], ["Hf", 0.8719, 0.6911, 0.8029], ["Hf", 0.2118, 0.9064, 0.3909], ["O", 0.3818, 0.5021, 0.2818], ["O", 0.9234, 0.0542, 0.6785], ["O", 0.0884, 0.0393, 0.0256], ["O", 0.979, 0.8494, 0.8675], ["O", 0.6229, 0.3245, 0.5079], ["O", 0.7907, 0.7533, 0.9607], ["O", 0.142, 0.7517, 0.6568], ["O", 0.8362, 0.3242, 0.6576], ["O", 0.7047, 0.8329, 0.4562], ["O", 0.6177, 0.56, 0.3738], ["Hf", 0.0036, 0.6889, 0.5335], ["Hf", 0.9789, 0.6863, 0.2409], ["O", 0.692, 0.1042, 0.7309], ["O", 0.3801, 0.46, 0.5667], ["Hf", 0.304, 0.6484, 0.1767], ["O", 0.1446, 0.5975, 0.2689], ["O", 0.2147, 0.9772, 0.8084], ["O", 0.3446, 0.047, 0.4321], ["O", 0.6785, 0.854, 0.7479], ["O", 0.8302, 0.0739, 0.9454], ["O", 0.5175, 0.9237, 0.3256], ["O", 0.9504, 0.4999, 0.1746], ["O", 0.4982, 0.7254, 0.1999], ["O", 0.7419, 0.0814, 0.4526], ["O", 0.1578, 0.3091, 0.2888], ["O", 0.4715, 0.3262, 0.0561], ["O", 0.5368, 0.5999, 0.9532], ["O", 0.7367, 0.5176, 0.0536], ["O", 0.7071, 0.8854, 0.1355], ["O", 0.8757, 0.0526, 0.188], ["O", 0.8992, 0.8142, 0.6376], ["Hf", 0.7481, 0.9569, 0.6013], ["Hf", 0.0572, 0.4378, 0.3776], ["O", 0.0782, 0.3185, 0.534], ["O", 0.9885, 0.5685, 0.9012], ["O", 0.5366, 0.0171, 0.5747], ["O", 0.2429, 0.1907, 0.1111], ["Hf", 0.6537, 0.6985, 0.0786], ["O", 0.7078, 0.5908, 0.7647], ["Hf", 0.3279, 0.3487, 0.1708], ["Hf", 0.5508, 0.7067, 0.7778], ["Mg", 0.7955, 0.2532, 0.4901], ["Hf", 0.2604, 0.1129, 0.9386], ["O", 0.5925, 0.083, 0.0048], ["O", 0.34, 0.765, 0.4648], ["O", 0.2643, 0.4907, 0.0651], ["O", 0.9162, 0.5863, 0.4005], ["Hf", 0.5702, 0.0045, 0.8352], ["O", 0.1731, 0.9857, 0.5705], ["O", 0.358, 0.6627, 0.7876], ["Mg", 0.6786, 0.4261, 0.6671], ["Hf", 0.8496, 0.1887, 0.7955], ["O", 0.6191, 0.0967, 0.232]]}, "structure_after_r2scan": {"lattice_angstrom": [[10.296, -0.035, -0.04], [-0.035, 10.72, 0.023], [-0.04, 0.023, 10.828]], "sites_fractional": [["O", 0.5421, 0.3978, 0.771], ["O", 0.9456, 0.5519, 0.6812], ["O", 0.1308, 0.0545, 0.3071], ["O", 0.3376, 0.9928, 0.0286], ["Hf", 0.9062, 0.4323, 0.0059], ["Mg", 0.1771, 0.8951, 0.0909], ["O", 0.8827, 0.3479, 0.3687], ["Hf", 0.05, 0.1562, 0.171], ["Hf", 0.0584, 0.3904, 0.6933], ["O", 0.4446, 0.9027, 0.7629], ["O", 0.5319, 0.8411, 0.9747], ["Hf", 0.8848, 0.9203, 0.0262], ["O", 0.3665, 0.2088, 0.5724], ["O", 0.9764, 0.3262, 0.8545], ["O", 0.7755, 0.6719, 0.2337], ["Hf", 0.3668, 0.3279, 0.7108], ["O", 0.0375, 0.8004, 0.4003], ["O", 0.4174, 0.1404, 0.8039], ["Hf", 0.4838, 0.4042, 0.4111], ["Mg", 0.2299, 0.1882, 0.4206], ["O", 0.1978, 0.2468, 0.7758], ["O", 0.4041, 0.2508, 0.3215], ["Hf", 0.5832, 0.4258, 0.9513], ["O", 0.2888, 0.8455, 0.229], ["Hf", 0.0589, 0.9207, 0.7065], ["Hf", 0.7698, 0.4761, 0.2761], ["Mg", 0.2122, 0.5885, 0.9081], ["O", 0.5165, 0.6803, 0.6074], ["Hf", 0.7269, 0.1821, 0.1095], ["O", 0.9144, 0.2736, 0.1039], ["O", 0.6673, 0.3389, 0.1987], ["O", 0.2291, 0.4786, 0.7442], ["O", 0.2421, 0.7378, 0.0175], ["Hf", 0.5358, 0.1076, 0.4122], ["Hf", 0.5067, 0.9485, 0.1401], ["Hf", 0.5497, 0.7397, 0.4171], ["Mg", 0.7478, 0.9552, 0.3068], ["O", 0.1444, 0.55, 0.5178], ["Hf", 0.3598, 0.0266, 0.6385], ["O", 0.0056, 0.8299, 0.1424], ["O", 0.7398, 0.3094, 0.9347], ["Mg", 0.3325, 0.8422, 0.8974], ["Hf", 0.3086, 0.6335, 0.6143], ["Hf", 0.8887, 0.6911, 0.8177], ["Hf", 0.2153, 0.8995, 0.3903], ["O", 0.3841, 0.492, 0.2734], ["O", 0.918, 0.0533, 0.687], ["O", 0.0709, 0.0394, 0.0225], ["O", 0.9878, 0.8536, 0.8712], ["O", 0.6145, 0.2808, 0.4735], ["O", 0.7987, 0.7529, 0.97], ["O", 0.1458, 0.7496, 0.6549], ["O", 0.8378, 0.3196, 0.6525], ["O", 0.7176, 0.8167, 0.4719], ["O", 0.6211, 0.5425, 0.395], ["Hf", 0.9986, 0.6758, 0.5436], ["Hf", 0.9751, 0.6878, 0.2507], ["O", 0.6762, 0.1188, 0.727], ["O", 0.3915, 0.4576, 0.5614], ["Hf", 0.3085, 0.6509, 0.1777], ["O", 0.1494, 0.6041, 0.2753], ["O", 0.2136, 0.9766, 0.8059], ["O", 0.3522, 0.032, 0.4311], ["O", 0.6854, 0.8677, 0.7685], ["O", 0.7977, 0.0666, 0.9392], ["O", 0.5415, 0.9112, 0.3312], ["O", 0.9512, 0.5008, 0.1817], ["O", 0.5035, 0.7086, 0.2117], ["O", 0.7541, 0.0682, 0.4544], ["O", 0.1519, 0.307, 0.2766], ["O", 0.4497, 0.3228, 0.0241], ["O", 0.5325, 0.6066, 0.9543], ["O", 0.7353, 0.5177, 0.0546], ["O", 0.7038, 0.8867, 0.1365], ["O", 0.8681, 0.0584, 0.1851], ["O", 0.8997, 0.8049, 0.6482], ["Hf", 0.7428, 0.9506, 0.6051], ["Hf", 0.0614, 0.4347, 0.3789], ["O", 0.0971, 0.3116, 0.5265], ["O", 0.0042, 0.5757, 0.9202], ["O", 0.5434, 0.9947, 0.5698], ["O", 0.1984, 0.2343, 0.0618], ["Hf", 0.653, 0.7014, 0.0828], ["O", 0.7148, 0.6034, 0.7777], ["Hf", 0.3201, 0.3498, 0.1576], ["Hf", 0.5518, 0.7206, 0.7885], ["Mg", 0.8024, 0.2411, 0.4909], ["Hf", 0.2456, 0.1249, 0.9189], ["O", 0.5715, 0.0901, 0.0216], ["O", 0.3432, 0.7544, 0.4609], ["O", 0.2643, 0.501, 0.0628], ["O", 0.9148, 0.5761, 0.4067], ["Hf", 0.5792, 0.0172, 0.8522], ["O", 0.176, 0.9838, 0.5683], ["O", 0.3529, 0.6808, 0.793], ["Mg", 0.7068, 0.4528, 0.6761], ["Hf", 0.8395, 0.1915, 0.7975], ["O", 0.6111, 0.0979, 0.2398]]}, "run_times": ["r²SCAN and HSE06 on the channel in our DFT code, 2 runs (3 to 12 atoms): 8 to 30 s each on 16 vCPUs (AMD EPYC, Intel Xeon).", "melt, quench and vibrations of the glass with PET-MAD, 6 runs (98 atoms): 1,162 to 2,651 s each on 4 vCPUs (AMD EPYC, Intel Xeon).", "r²SCAN relaxation of the glass in our DFT code, 6 runs (98 atoms): 187 to 298 s each on 16 vCPUs (AMD EPYC).", "levels of the glass in our DFT code, once with HSE06 and twice with dielectric-dependent PBE0, 6 runs (98 atoms): 358 to 426 s each on 16 vCPUs (AMD EPYC).", "melt and quench of the film with PET-MAD, 16 runs (124 atoms): 1,850 to 2,844 s each on 4 vCPUs (AMD EPYC).", "relaxation of the sheet on the film with PET-MAD and D3, 16 runs (160 atoms): 450 to 684 s each on 4 vCPUs (AMD EPYC).", "r²SCAN+rVV10 relaxation of the stack in our DFT code, 16 runs (160 atoms): 81 to 270 s each on 16 vCPUs (AMD EPYC, Intel Xeon)."]}